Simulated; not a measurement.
{"formula": "CrPO4", "space_group": "P-1", "property": "refractive index and optical absorption", "method": {"name": "r²SCAN+U by independent particles, moved to HSE06's gap, without excitons, local fields, phonons or spin–orbit coupling", "program": "dft", "known_error": "We have no test on magnets, and in our tests on 54 other crystals with direct gaps over 1.2 eV, it missed the refractive index measured below the gap by 3% on average."}, "notes": ["In a magnet one shift for all transitions is crude, and those within an ion's own shell, which colour many such crystals, are missing.", "The onsets share the error of HSE06's gap. In our tests on 44 magnetic insulators of 3d metals, HSE06 missed the measured gap, mostly an edge of absorption, by 0.7 eV on average, and was usually too wide.", "The remaining notes are on the crystal's structure and ground state.", "In our tests on oxides, the gap in r²SCAN with a U missed measured ones by 0.5 eV on average, and was about as often too wide as too narrow.", "r²SCAN+U can choose the wrong magnetic order, or give one to a crystal that really has none."], "structure": {"cell": {"a": 5.475, "b": 6.374, "c": 9.131, "alpha": 72.42, "beta": 80.69, "gamma": 76.93}, "sites": [["Cr", "2i", 0.1963, 0.0893, 0.1959], ["Cr", "2i", 0.2955, 0.1621, 0.5667], ["P", "2i", 0.1575, 0.7115, 0.5298], ["P", "2i", 0.3422, 0.8466, 0.9071], ["O", "2i", 0.0695, 0.8181, 0.3628], ["O", "2i", 0.1025, 0.2411, 0.3759], ["O", "2i", 0.1437, 0.762, 0.8535], ["O", "2i", 0.2399, 0.9273, 0.0476], ["O", "2i", 0.2696, 0.4685, 0.5654], ["O", "2i", 0.353, 0.8455, 0.5457], ["O", "2i", 0.3976, 0.3077, 0.0767], ["O", "2i", 0.4325, 0.0465, 0.7641]], "relaxed_in": "r²SCAN+U (U = 1 eV on Cr)", "starting_structure": "a calculated one from the Alexandria database"}, "values": {"refractive_index_at_long_wavelengths": 1.76, "electronic_permittivity": 3.1, "refractive_index_at_589_nm": 1.79, "refractive_index_at_589_nm_by_polarisation": {"at 12° from b": 1.74, "nearly perpendicular to the ab plane": 1.77, "at 8° from a": 1.86}, "birefringence_at_long_wavelengths": 0.108, "birefringence_at_589_nm": 0.12, "abbe_number": 34, "onset_of_direct_absorption_at_1_per_μm_eV": 3.87, "onset_above_band_gap_eV": 0.25, "onset_of_direct_absorption_at_10_per_μm_eV": 5.23, "direct_absorption_at_589_nm_per_μm": 0, "efficiency_of_an_ideal_solar_cell_0.5_μm_thick_by_direct_absorption_percent": 0.2}, "ground_state": {"method": "r²SCAN+U", "program": "dft", "energy_above_hull_meV_per_atom": 73, "magnetic_order": "antiferromagnetic"}, "notes_on_the_results": {"notes": ["Every transition is moved up by 1.49 eV, which makes the least direct gap 3.64 eV, as in HSE06. The band gap in HSE06 is 3.62 eV, and without phonons nothing is absorbed between the two.", "The transition across r²SCAN+U's least direct gap is forbidden or nearly so: its Kane energy 2|p|²/m is under 0.01 eV. No transition at that point up to 3.0 eV higher has a mean Kane energy of 1 eV.", "Some polarisation reaches 1 per μm at 3.82 eV, and at 4.66 eV all of them do, a spread of 0.84 eV. The first polarisation lies at 27° from c and the last at 25° from b, 84° apart. In between, the strongest absorption falls back to 0.92 per μm, at 4.08 eV.", "Up to 11 eV, the mean ε₂, smoothed by 0.1 eV, has a peak of 2.7 at 7.4 eV.", "The remaining notes are on the crystal's structure and ground state.", "The crystal lies 73 meV per atom above another structure of this formula, a measured one (COD 1544344) in space group Imma."]}, "run_times": {"this_property": ["HSE06 single point with band energies (48 atoms, 16 k-points, bands at 4 k-points, spin-polarised): 78 s on 32 vCPUs (Intel Xeon).", "r²SCAN+U single point with independent-particle optics (48 atoms, 72 k-points, 344 bands, k·p interpolation between the k-points, spin-polarised): 7.1 min on 16 vCPUs (Intel Xeon).", "r²SCAN+U single point with independent-particle optics (48 atoms, 72 k-points, 1 k-point for the optics, 106 empty bands, spin-polarised): 3.2 min on 16 vCPUs (Intel Xeon).", "Together these used 3.4 vCPU-hours."]}}